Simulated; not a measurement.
{"formula": "BeSO4", "space_group": "I-4", "property": "relaxed structure and ground state", "method": {"name": "B3LYP", "program": "dft", "in_general": "The crystal is relaxed with density functional theory in a plane-wave PAW code, using B3LYP, a hybrid functional that was fitted to molecules, with a fifth of exact exchange, with spin. DFT starts from a learned potential's guess (PET-MAD or PET-OMat) where that lies near the starting structure, and from the starting structure too where the guess goes far. A few collinear magnetic orders are tried wherever a moment survives, and the relaxation keeps the starting symmetry unless such an order lowers it. All this is at 0 K, for perfectly ordered crystals, without zero-point energy, spin–orbit coupling, a Hubbard U or long-range dispersion forces. Here r²SCAN relaxes each crystal first and searches its magnetic orders. B3LYP then relaxes it again on a coarser k-mesh, and its energy is corrected to the usual mesh by the change that r²SCAN shows between the two. In HSE06, where we tested it, that leaves an error of about 2 meV per atom in an insulator, and up to 20 in a metal. Where both functionals give a crystal no moments and a gap of over 0.15 eV, and r²SCAN shows that the coarser mesh displaces its structure, that is corrected in the same way."}, "values": {"volume_Å3_per_atom": 12.36, "density_g_per_cm3": 2.35, "formation_energy_eV_per_atom": -1.946, "band_gap_eV": 9.17, "least_direct_gap_eV": 9.24, "magnetic_order": "none"}, "structure": {"cell": {"a": 4.62, "c": 6.951}, "sites": [["Be", "2a", 0, 0, 0], ["S", "2c", 0, 0.5, 0.25], ["O", "8g", 0.1194, 0.266, 0.1303]], "relaxed_in": "B3LYP", "starting_structure": "a measured one from the Crystallography Open Database", "before_relaxation": {"space_group": "I-4", "cell": {"a": 4.49, "c": 6.9}, "sites": [["Be", "2a", 0, 0, 0], ["S", "2c", 0, 0.5, 0.25], ["O", "8g", 0.128, 0.266, 0.12]]}}, "measured": ["Measured at an unlisted temperature: a = 4.490 Å and c = 6.900 Å (Tschermaks Mineralogische und Petrographische Mitteilungen 5, 227, 1955; COD 1528540). The relaxed volume is 6.7% larger. In the measured cell, the relaxed fractional coordinates put every atom within 0.09 Å of its measured place."], "notes_on_the_results": {"notes": ["Relaxed BeSO₄: space group I-4, 6 atoms in the primitive cell, 12.36 Å³ per atom, 2.35 g/cm³", "Neighbours: Be has 4 O at 1.62 Å [BeO₄ tetrahedron]. S has 4 O at 1.47 Å. O has 1 S at 1.47 Å and 1 Be at 1.62 Å.", "Formation energy: −1.946 eV per atom, from hcp Be (space group P6_3/mmc), orthorhombic S₈ (space group Fddd) and O₂ molecules.", "Magnetism: no moments.", "r²SCAN had relaxed the crystal to 11.63 Å³ per atom.", "Band gap (B3LYP): 9.17 eV, indirect, from a point near k = (0.41, 0.26, 0) to Γ. The least direct gap is 9.24 eV, at Γ. On this structure r²SCAN's gap is 7.72 eV, and its least direct gap is 7.78 eV. Here k is in the reciprocal axes of the conventional cell."]}, "run_times": {"this_calculation": ["r²SCAN single point, 4 runs (6 atoms): from 3 s (4×4×4 k-mesh) to 7 s (576 k-points) on 4 vCPUs (AMD EPYC), summing to 21 s.", "r²SCAN relaxation (6 atoms, 5×5×5 k-mesh, 6 steps): 8 s on 4 vCPUs (AMD EPYC).", "B3LYP relaxation (6 atoms, 4×4×4 k-mesh, 6 steps): 15 s on 16 vCPUs (AMD EPYC).", "r²SCAN single point with band energies, 2 runs (6 atoms, 5×5×5 k-mesh): 3 s (bands at 13 k-points) and 6 s (bands at 129 k-points) on 4 vCPUs (AMD EPYC).", "B3LYP single point with band energies (6 atoms, 4×4×4 k-mesh, bands at 3 k-points): 7 s on 16 vCPUs (AMD EPYC).", "Together these used 8.4 vCPU-minutes."]}}